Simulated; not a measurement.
{"formula": "NaH2Cl3", "space_group": "P2_1/m", "property": "refractive index and optical absorption", "method": {"name": "r²SCAN+rVV10 by independent particles, moved to HSE06's gap, without excitons, local fields, phonons or spin–orbit coupling", "program": "dft", "known_error": "In our tests on 54 crystals with direct gaps over 1.2 eV, it missed the refractive index measured below the gap by 3% on average, while Abbe numbers were about a quarter too high, and absorption near the edge was often only half the measured."}, "notes": ["Local fields would lower the index and the absorption most for light polarised perpendicular to its layers. In our tests on four layered semiconductors, that index less the one within the layers was 0.2 to 0.6 too high, so a large birefringence may be half the real one, and a small one many times too small or of the wrong sign.", "The onsets rest on HSE06's gap, which is too narrow in such halides, and leave out excitons, which lower a real edge and so take back part of that error. In our tests on five, that gap lay from 1.5 eV under the measured edge of absorption to 0.3 above it.", "The remaining notes are on the crystal's structure and ground state.", "The gap of a halide in r²SCAN+rVV10 is typically 25 to 35% too narrow, by our tests."], "structure": {"cell": {"a": 5.472, "b": 4.083, "c": 10.838, "beta": 85.35}, "sites": [["Na", "2e", 0.2653, 0.25, 0.4217], ["H", "2e", -0.2307, 0.25, 0.2175], ["H", "2e", 0.5408, 0.25, 0.8294], ["Cl", "2e", 0.7534, 0.25, 0.767], ["Cl", "2e", 0.7656, 0.25, 0.4103], ["Cl", "2e", 0.7488, 0.25, 0.0973]], "relaxed_in": "r²SCAN+rVV10", "starting_structure": "a calculated one from the Alexandria database"}, "values": {"refractive_index_at_long_wavelengths": 1.57, "electronic_permittivity": 2.47, "refractive_index_at_589_nm": 1.59, "refractive_index_at_589_nm_by_polarisation": {"along b": 1.55, "at 8° from a": 1.57, "nearly perpendicular to the ab plane": 1.65}, "birefringence_at_long_wavelengths": 0.094, "birefringence_at_589_nm": 0.099, "abbe_number": 51, "onset_of_direct_absorption_at_1_per_μm_eV": 6.9, "onset_above_band_gap_eV": 0.26, "onset_of_direct_absorption_at_10_per_μm_eV": 7.38, "direct_absorption_at_589_nm_per_μm": 0, "efficiency_of_an_ideal_solar_cell_0.5_μm_thick_by_direct_absorption_percent": 0.0}, "ground_state": {"method": "r²SCAN+rVV10", "program": "dft", "energy_above_hull_meV_per_atom": 31, "magnetic_order": "none"}, "notes_on_the_results": {"notes": ["Every transition is moved up by 0.81 eV, which makes the least direct gap 6.65 eV, as in HSE06. That is also its band gap.", "The transition across r²SCAN+rVV10's least direct gap, at Γ, is weak: its Kane energy 2|p|²/m is 0.53 eV, as a mean over polarisations. The first transition at that point whose mean Kane energy is 1 eV or more lies 0.26 eV higher.", "Some polarisation reaches 1 per μm at 6.73 eV, and at 7.06 eV all of them do, a spread of 0.34 eV. The first polarisation lies along b and the last at 26° from a, 90° apart.", "Up to 14 eV, the mean ε₂, smoothed by 0.1 eV, has peaks of 3.5 at 9.2 eV and 4.9 at 13.0 eV."]}, "run_times": {"this_property": ["HSE06 single point with band energies (12 atoms, 30 k-points, bands at 6 k-points): 12 s on 16 vCPUs (Intel Xeon).", "r²SCAN+rVV10 single point with independent-particle optics (12 atoms, 64 k-points, 83 bands, k·p interpolation between the k-points): 80 s on 4 vCPUs (Intel Xeon).", "r²SCAN+rVV10 single point with independent-particle optics (12 atoms, 64 k-points, 1 k-point for the optics, 31 empty bands): 16 s on 4 vCPUs (AMD EPYC).", "Together these used 9.6 vCPU-minutes."]}}